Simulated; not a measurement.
{"formula": "CoNiRh4Ga2", "space_group": "P4/mmm", "property": "plasma frequency and Fermi velocity", "method": {"name": "r²SCAN", "program": "The DFT code and BoltzTraP2 26.3.1", "known_error": "In our tests on 28 metals, its plasma frequencies missed the measured ones by 13% in the median and were mostly too high, most of all in the magnets Fe and FeSn, at 1.7 and 2.6 times the measured."}, "notes": ["BoltzTraP2 interpolated the bands from 189 irreducible k-points. The sums over the Fermi surface are at 300 K, without spin–orbit coupling. The plasma frequency is Drude's, unscreened. All electrons are taken to have one mean free path λ, which isn't calculated. Correlations that make electrons heavier are left out.", "These are the figures of the magnetic order that is given, and can change much with that order.", "The remaining notes are on the crystal's structure and ground state.", "r²SCAN puts the magnetic metals Cr, Fe and Co too low in energy beside many of their compounds, so one that has been made can seem unstable, most of all where that element is among its competing phases.", "r²SCAN can give a metal moments that are too large, or that the real one lacks, and can choose the wrong order."], "structure": {"cell": {"a": 4.199, "c": 5.928}, "sites": [["Co", "1a", 0, 0, 0], ["Ni", "1d", 0.5, 0.5, 0.5], ["Rh", "4i", 0, 0.5, 0.2528], ["Ga", "1b", 0, 0, 0.5], ["Ga", "1c", 0.5, 0.5, 0]], "relaxed_in": "r²SCAN", "starting_structure": "a calculated one from the Open Quantum Materials Database"}, "values": {"plasma_frequency_eV": 4.16, "rms_fermi_velocity_1e5_m_per_s": 5.25, "resistivity_times_mean_free_path_1e-16_ohm_m2": 24.1, "lowest_plasma_frequency_eV": 4.09, "highest_plasma_frequency_eV": 4.19, "resistivity_times_mean_free_path_along_best_axis_1e-16_ohm_m2": 23.0, "resistivity_times_mean_free_path_along_worst_axis_1e-16_ohm_m2": 26.6, "spin_polarisation_of_current_percent": 93}, "ground_state": {"method": "r²SCAN", "program": "dft", "energy_above_hull_meV_per_atom": 12, "magnetic_order": "ferromagnetic"}, "notes_on_the_results": {"notes": ["The plasma frequency is 4.19 eV in the ab plane and 4.09 along c, with a root mean square of 4.16.", "The resistivity times λ is 23.0 × 10⁻¹⁶ Ω m² in the ab plane and 26.6 along c, with a harmonic mean of 24.1.", "The mean plasma frequency is 4.09 eV for the majority spin and 0.76 eV for the minority spin, which add in squares. In these sums the two spins have 0.08 and 0.24 states per eV and atom, with root-mean-square velocities of 10.3 and 1.11 × 10⁵ m/s. With one relaxation time, the current's spin polarisation is 93%, in favour of the majority spin."]}, "run_times": {"this_property": ["r²SCAN single point with band energies, 3 runs (8 atoms, 810 k-points, spin-polarised): from 17 s (bands at 84 k-points) to 27 s (bands at 320 k-points) on 16 vCPUs, summing to 65 s.", "BoltzTraP2, band interpolation and Boltzmann transport, 2 runs (8 atoms, 15 bands): 23 s (189 irreducible k-points) and 30 s (84 irreducible k-points) on 4 vCPUs (AMD EPYC).", "Together these used 21 vCPU-minutes."]}}